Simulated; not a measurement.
{"formula": "Fe3P", "space_group": "I-4", "property": "the thermal expansion, the Grüneisen parameter, and the volume and bulk modulus when warm", "method": {"name": "quasi-harmonic phonons, starting from the crystal as relaxed in r²SCAN", "program": "The DFT code; the learned potential PET-OMat", "settings": {"functional": "PBEsol", "axes": false}, "run_in": "PBEsol", "by_quantity": ["bulk modulus: PBEsol, Reuss's bound at 300 K, on the crystal relaxed again in that", "Grüneisen parameter: PBEsol, quasi-harmonic to first order, at 300 K, on the crystal relaxed again in that", "heat capacity: PBEsol, quasi-harmonic to first order, at constant pressure, with the electrons' part, if any, at 300 K, on the crystal relaxed again in that", "linear thermal expansion: PBEsol, quasi-harmonic to first order, at 300 K, on the crystal relaxed again in that; a mean over directions", "mean linear thermal expansion: PBEsol, quasi-harmonic to first order, on the crystal relaxed again in that; a mean over directions"], "in_general": "Phonons at a few wavevectors are calculated with the crystal pulled and pushed, after relaxing it in the chosen functional. Grüneisen's relation gives the expansion, at the volume of 0 K. Further anharmonicity and magnetic disorder are left out. For 50 simple crystals at 300 K, PBEsol and r²SCAN were typically 5–10% off measurement, and one time in ten a quarter off (Adachi, 2009; Corruccini and Gniewek, 1961; others). The DFT code gives the forces and stresses. Our own scripts take the compliance and the phonons by finite differences, and sum over the modes. Learned potentials, on structures that they relaxed, usually guide the choice of wavevectors and swelling.", "caveats": ["Learned potentials only chose its wavevectors and screened its stability.", "This first-order formula was chosen here over the full quasi-harmonic one because it matched measured expansions better, and this crystal may have been among those compared."]}, "caution": "Some of these results are doubtful; see the notes after them.", "values": {"mean_linear_thermal_expansion_at_300_K_by_PBEsol_in_10⁻⁶/K": 9.5, "mean_linear_thermal_expansion_from_300_to_1000_K_by_PBEsol_in_10⁻⁶/K": 10.3, "mean_Grüneisen_parameter_at_300_K_by_PBEsol": 1.65, "thermal_pressure_coefficient_at_300_K_by_PBEsol_in_MPa/K": 5.78, "Reuss_bulk_modulus_at_300_K_by_PBEsol_in_GPa": "199.0 (and 208.2 at 0 K without vibrations)", "heat_capacity_at_constant_pressure_at_300_K_by_PBEsol_in_J/(K·mol_of_atoms)": 22.9, "volume_at_300_K_with_vibrations_by_PBEsol_in_Å³_per_atom": "10.79 (and 10.67 without them)", "mean_linear_thermal_expansion_at_300_K_in_the_full_quasi-harmonic_approximation_by_PBEsol_in_10⁻⁶/K": 9.9, "share_of_the_positive_part_of_the_expansion_at_300_K_that_modes_with_a_negative_Grüneisen_parameter_cancel_by_PBEsol_in_%": 0}, "structure": {"cell": {"a": 9.115, "c": 4.377}, "sites": [["Fe", "8g", 0.0121, 0.1422, 0.2465], ["Fe", "8g", 0.0855, 0.5991, 0.0123], ["Fe", "8g", 0.1859, 0.7121, 0.4904], ["P", "8g", 0.0252, 0.2086, 0.7445]], "relaxed_in": "r²SCAN", "starting_structure": "a calculated one from the Materials Project"}, "notes_on_the_results": {"notes": ["Thermal expansion, quasi-harmonic to first order, in the DFT code with PBEsol, after relaxing the crystal again in that method, to 10.67 Å³ per atom. Its largest moment there is 2.05 μB, where r²SCAN gave 2.66. The phonons are frozen waves at one special wavevector, in a supercell of 32 atoms, with the crystal pulled and pushed by up to 0.8%. The wavevectors were chosen by the learned potential PET-OMat, which gives 11.1 × 10⁻⁶/K for the mean coefficient, on a structure that the potential relaxed and DFT didn't. In our tests such a set typically missed a denser one's mean coefficient by 1%, and one time in ten by 4%.", "At 300 K the mean linear coefficient is 9.5 × 10⁻⁶/K. The mean coefficient is 4.5 at 100 K, 8.2 at 200 K, 10.0 at 400 K, 10.2 at 500 K, 10.4 at 700 K, 10.5 at 1000 K and 10.4 at 1300 K, and averages 10.3 from 300 to 1000 K. The modes and the stiffness are kept as at 0 K, so a real crystal's coefficient usually rises further when hot.", "At 300 K the coefficient is the mean Grüneisen parameter, 1.65, times the heat capacity, 3.50 J/(K cm³), over three times the bulk modulus, 203.3 GPa by Reuss's bound, all at the volume that zero-point motion gives at 0 K. The first two multiply to the thermal pressure coefficient, by which the pressure rises at fixed volume: 5.78 MPa/K. The full quasi-harmonic approximation, which lets the crystal soften as it swells and here, as a simplification, takes each frequency as a straight line in the strain, gives 9.9 × 10⁻⁶/K, which is no surer.", "The lowest third of the modes, at 151 cm⁻¹ on average and with 89% of their kinetic energy on Fe, have a Grüneisen parameter of 1.51, and add 3.1 × 10⁻⁶/K to the mean coefficient. For the middle third (221 cm⁻¹, 91% on Fe) those are 1.80 and 3.5, and for the highest (367 cm⁻¹, 55% on P) 1.87 and 3.0. In our test, a finer set of wavevectors typically moved such a parameter by under 0.1, but by up to 0.4, and a frequency by up to 6%. The electrons add −0.1 × 10⁻⁶/K to the mean coefficient. No mode at these wavevectors has a negative Grüneisen parameter.", "Zero-point motion changes the static crystal's volume by +0.59%, and warming to 300 K by a further +0.52%, which makes 10.79 Å³ per atom. That takes the bulk modulus from the static crystal's 208.2 GPa to 199.0. The heat capacity at 300 K is 22.6 J/(K·mol of atoms) at constant volume, and 22.9 at constant pressure. Of each, 0.6 is the electrons'.", "The calculated modes' frequencies follow, in cm⁻¹ at the volume of 0 K, with each one's Grüneisen parameter under an even pressure in brackets. At the zone-boundary point q = (0, 0, 1) ≡ (1, 0, 0): 2 × 110 (1.06), 116 (0.86), 2 × 124 (1.57), 128 (1.23), 129 (1.66), 150 (1.73), 158 (1.76), 2 × 172 (1.36), 2 × 178 (1.73), 183 (2.42), 190 (1.79), 191 (1.40), 2 × 195 (1.99), 206 (1.52), 2 × 207 (1.79), 207 (2.31), 211 (1.75), 2 × 220 (1.78), 224 (1.47), 230 (1.65), 2 × 237 (1.75), 2 × 244 (1.86), 247 (1.76), 260 (2.17), 266 (2.07), 274 (1.83), 285 (1.95), 2 × 344 (1.96), 360 (1.92), 365 (1.90), 407 (1.71), 3 × 410 (1.75), 433 (1.78), 2 × 437 (1.74), 440 (1.73). Here q is in the reciprocal axes of the conventional cell. After ≡ comes the shortest equivalent wavevector.", "In DFT the crystal is stable at the wavevectors that were calculated, near the volume that zero-point motion gives it, and hasn't been tested elsewhere. The electrons are smeared by 0.25 eV, which can hide an instability that comes from states near the Fermi level. The crystal is stable throughout the zone in the learned potential PET-OMat, on a structure that the potential relaxed and DFT didn't. Left out are defects, melting and other changes of phase, and any anharmonicity beyond the modes' shift with strain. The spins keep their order at 0 K, so what its loss does to the volume, which makes Invar and other magnets shrink, is left out too. In our test the first-order coefficient in plain PBEsol was 12% too low for Ti, and 14% for Cu."], "on_the_method": {"caveats": ["The crystal is stable throughout the zone in the learned potential PET-OMat, on a structure that the potential relaxed and DFT didn't. Left out are defects, melting and other changes of phase, and any anharmonicity beyond the modes' shift with strain. The spins keep their order at 0 K, so what its loss does to the volume, which makes Invar and other magnets shrink, is left out too. In our test the first-order coefficient in plain PBEsol was 12% too low for Ti, and 14% for Cu.", "The wavevectors were chosen by the learned potential PET-OMat, which gives 11.1 × 10⁻⁶/K for the mean coefficient, on a structure that the potential relaxed and DFT didn't. In our tests such a set typically missed a denser one's mean coefficient by 1%, and one time in ten by 4%.", "For the middle third (221 cm⁻¹, 91% on Fe) those are 1.80 and 3.5, and for the highest (367 cm⁻¹, 55% on P) 1.87 and 3.0. In our test, a finer set of wavevectors typically moved such a parameter by under 0.1, but by up to 0.4, and a frequency by up to 6%."]}}, "run_times": {"this_calculation": ["PBEsol single point, 30 runs (16 atoms, spin-polarised): from 11 s (48 k-points) to 80 s (320 k-points) on 4 vCPUs (AMD EPYC), summing to 33 min.", "PBEsol single point, 30 runs (spin-polarised): from 21 s (16 atoms, 320 k-points) to 2.7 min (32 atoms, 80 k-points) on 16 vCPUs, summing to 35 min.", "PBEsol relaxation (16 atoms, 192 k-points, spin-polarised, 7 steps): 24 s on 16 vCPUs (AMD EPYC).", "The learned potential PET-OMat, relaxation, and quasi-harmonic phonons in supercells (16-atom unit cell): 71 s on 4 vCPUs (AMD EPYC).", "Together these used 12 vCPU-hours."]}}